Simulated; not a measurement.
{"formula": "BaZrPd2Sb2", "space_group": "P-3m1", "property": "phonon-limited electrical resistivity", "method": {"name": "An attempt at harmonic phonons and their coupling to the electrons by linear response in r²SCAN, without spin–orbit coupling", "program": "dft", "known_error": "In our tests, several metals that have been made had an imaginary phonon in PBEsol, and of the 48 that didn't, three had one in r²SCAN."}, "notes": ["The second relaxation and the linear response have no dispersion forces."], "structure": {"cell": {"a": 4.567, "c": 8.155}, "sites": [["Ba", "1a", 0, 0, 0], ["Zr", "1b", 0, 0, 0.5], ["Pd", "2d", "1/3", "2/3", 0.3605], ["Sb", "2d", "1/3", "2/3", 0.7209]], "relaxed_in": "r²SCAN+rVV10", "starting_structure": "a calculated one from the Alexandria database"}, "values": {"resistivity_300K_microohm_cm": null}, "ground_state": {"method": "r²SCAN+rVV10", "program": "dft", "energy_above_hull_meV_per_atom": 0, "magnetic_order": "none"}, "notes_on_the_results": {"notes": ["No value is given. In r²SCAN it has an imaginary harmonic phonon, of 2.3i meV at Γ. The crystal may distort, or be held by its atoms' own motion, or the functional may be wrong. A mode this small can also come from too few k-points. In that phonon, Pd has 66% of the atoms' mean square displacement and Sb 27%. That displacement is 100% along c. Of the mean square motion between Pd and its nearest neighbours (Sb and Zr), 25% is along the bonds and the rest across them. The interpolated phonons have a larger imaginary one, of 4.1i meV, which may be a real instability or the interpolation's fault. For the linear response, the crystal was first relaxed again in r²SCAN, where its volume is 1.6% larger."]}, "run_times": {"this_property": ["r²SCAN single point, 2 runs (6 atoms): 6 s (75 k-points) and 23 s (726 k-points) on 4 vCPUs (Intel Xeon).", "r²SCAN relaxation (6 atoms, 320 k-points, 5 steps): 19 s on 4 vCPUs (Intel Xeon).", "r²SCAN DFPT electron–phonon coupling with its ground state, Boltzmann resistivity and Eliashberg equations, completed despite an imaginary phonon (6 atoms, 243 k-points, 9-point q-mesh, 4,608-point fine k- and q-mesh): 19 min on 60 vCPUs (Intel Xeon).", "Together these used 19 vCPU-hours."]}}